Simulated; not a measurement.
{"film": "amorphous As₂Se₃", "guest": "Cs", "charge": "+1", "method": "Plane-wave PAW DFT in our DFT code, at Γ, in fixed periodic cells with one added atom of the guest. Many starts were proposed by a learned potential, and r²SCAN found every structure here, with a cutoff of 330 eV, coarse grids and a held total spin. Energies are single points at those structures, with a free spin and the program's search for lower electronic states, in r²SCAN, r²SCAN+rVV10 and PBEsol at 570 eV, and in HSE06 and DD-PBE0 at 510 eV. (The cutoffs are smooth, and the program's warnings quote their upper ends, 10% higher.) Another method may prefer another site, spin or path than r²SCAN's. DD-PBE0 is PBE0 with 1/ε∞ of exact exchange, here 0.13. A full shell with a wide gap was tested for a magnetic state only in r²SCAN. There is no spin–orbit coupling, and no thermal or zero-point term. A cell's highest filled and lowest empty Kohn–Sham levels are given where they lie at the guest, shifted for its images, which can put them outside the gap.", "cells": "The film is modelled by 6 periodic cells, with no surface, which were chosen from 10 for a low energy and a wide gap. First a learned NEP potential quenched them from the melt at a median rate of about 0.5 K/ps under 0.3 GPa, and the learned PET-MAD-S 1.6 annealed those. r²SCAN, in an earlier build of our DFT code, then aged each by keeping whichever of over 100 local disturbances lowered it, and r²SCAN+rVV10 relaxed it to zero stress. This record uses 2 of them.", "check_against_measurements": "r²SCAN's barriers of Ag⁺ and Au⁺ are 33% and 23% under tracers' 0.89 and 1.15 eV in bulk glass (Süptitz and Willert, phys. stat. sol. (a), 1975). In the method's main check, which it missed, singly charged ions' barriers in SiO₂ and As₂Se₃ were about a quarter too low.", "known_errors": "Cells' barriers scatter by a median 21% of their mean. A missed chain leaves a barrier too high, and a missed site too low. Searched twice as hard from another seed, 11 barriers under 2.8 eV moved by a mean of 7% (37% at worst). Higher ones are usually too high: 11 moved by a mean of 12% (39% at worst), mostly downwards. The RPA, at r²SCAN's structures, differed from 113 full shells' barriers by a mean of 4%, and VASP's r²SCAN from 14 barriers by 1%. In cells four times as large, 9 barriers at charge +1 moved by a mean of 1.4%, and 3 other saddles weren't found again. Real films have rarer and deeper traps, and other defects, than a few small cells do.", "film_alone": {"atoms_in_a_cell": {"As": 42, "Se": 63}, "density_g_per_cm3": 4.47, "r²SCAN_permittivity_at_Γ_as_a_median_of_three_cells": {"static": 10.57, "optical": 7.47}, "gap_at_Γ_eV": {"r²SCAN": 1.52, "r²SCAN+rVV10": 1.5, "PBEsol": 1.23, "HSE06": 2.0, "DD-PBE0": 2.0}, "flaws_summed_over_these_cells": {"As with 4 bonds": 1, "Se with 3 bonds": 2, "Se with 1 bonds": 1}}, "definitions": "A cell's barrier is the highest top on the lowest chain of hops found that takes the guest from its lowest site to a site at least 10 Å away, and counts from the lowest site. The search, in r²SCAN, pulled the guest from the low sites in many directions, ran elastic bands between some of them, converged the saddles that mattered, and relaxed to both sides of each. The other methods were run only at the first site and r²SCAN's one or two highest tops, so they can miss their own highest. It's that atom's own barrier, with no field and no other defect. The charge is the whole cell's, and the barrier has no correction for its images. The film's strain energy is that of its atoms as they stand, with the guest taken away, over the untouched film. Its lasting change compares the last site with the first, each emptied and relaxed. Two of the film's atoms count as bonded up to 0.33 Å over their covalent radii's sum, unless both are Si, Ge, B or P and they share two or more N, O or C neighbours. A bond is listed as broken or made only if their distance also changes by over 0.5 Å, and a metal's contacts with metals, Si or Ge aren't listed.", "this_charge's_mean_energy_over_the_stablest_at_mid-gap_eV": {"r²SCAN": 0.0, "HSE06": 0.0}, "mean_barrier_eV": {"r²SCAN": 1.47, "r²SCAN+rVV10": 1.45, "PBEsol": 0.89, "HSE06": 1.55, "DD-PBE0": 1.34}, "methods_spread_percent_of_r²SCAN's": 45, "methods_agree_on_the_cells'_order": true, "rates": {"about": "log₁₀ of the rate a second of such a move, from each method's mean barrier, with an assumed prefactor of 10¹³ a second, no field, and the film and the charge unchanged. An error of 0.2 eV is 1.5 powers of ten at 400 °C.", "100 °C": {"r²SCAN": -6.9, "r²SCAN+rVV10": -6.6, "PBEsol": 1.0, "HSE06": -7.9, "DD-PBE0": -5.1, "r²SCAN's_slowest_and_fastest_cells": [-9.8, -3.9]}, "400 °C": {"r²SCAN": 2.0, "r²SCAN+rVV10": 2.1, "PBEsol": 6.3, "HSE06": 1.4, "DD-PBE0": 3.0, "r²SCAN's_slowest_and_fastest_cells": [0.4, 3.6]}}, "by_cell": {"cell 1": {"search": "128 pulls and 2 bands met 55 sites and 10 converged saddles, in 8,136 force calls, of which the last 3,772 gained little or nothing.", "barrier_eV": {"r²SCAN": 1.25, "r²SCAN+rVV10": 1.22, "PBEsol": 0.69, "HSE06": 1.3, "DD-PBE0": 1.14}, "r²SCAN": {"lowest_site": {"film's_bonds_changed": "none", "neighbours_Å": "As 3.63, As 3.64, Se 3.67, Se 3.69, As 3.71, Se 3.83, Se 3.87, As 4.12", "guest's_Bader_charge_e": 0.83, "cell's_moment_μB": 0, "film's_strain_energy_eV": 0.29, "atoms_within_3.6_Å_of_the_guest_xyz": ""}, "highest_top": {"distance_from_the_lowest_site_Å": 8.9, "film's_bonds_changed_since_then": "none", "neighbours_Å": "Se 3.33, As 3.35, Se 3.35, Se 3.45, Se 3.54, As 3.55, Se 3.66, Se 4.07", "guest's_Bader_charge_e": 0.79, "cell's_moment_μB": 0, "film's_strain_energy_eV": 1.45, "atoms_within_3.6_Å_of_the_guest_xyz": "Se 1.74 0.75 2.74; As -0.42 -2.62 -2.04; Se -0.61 1.57 -2.90; Se -1.89 -1.10 2.68; Se 1.69 -1.57 -2.69; As 0.85 2.90 1.86"}, "hops": [{"top_eV": 0.82, "neighbours_at_the_top_Å": "Se 3.31, Se 3.40, As 3.48, Se 3.53, Se 3.62, As 3.68, Se 3.80, As 3.95, Se 4.08, As 4.18", "next_site_eV": 0.0, "neighbours_there_Å": "As 3.63, As 3.64, Se 3.68, Se 3.69, As 3.72, Se 3.84, Se 3.86, As 4.11", "guest_moves_Å": 0.0, "film's_largest_move_Å": 0.4, "lesser_sites_passed": 1}, {"top_eV": 0.97, "neighbours_at_the_top_Å": "Se 3.22, Se 3.35, Se 3.39, As 3.40, As 3.42, Se 3.43, Se 3.55, Se 4.08", "next_site_eV": 0.44, "neighbours_there_Å": "Se 3.44, Se 3.46, Se 3.46, As 3.68, Se 3.71, Se 3.73, Se 3.82, Se 3.93, Se 4.04, Se 4.18", "guest_moves_Å": 7.0, "film's_largest_move_Å": 1.8, "lesser_sites_passed": 2}, {"top_eV": 1.25, "neighbours_at_the_top_Å": "Se 3.33, As 3.35, Se 3.35, Se 3.45, Se 3.54, As 3.55, Se 3.66, Se 4.07", "next_site_eV": 0.73, "neighbours_there_Å": "Se 3.54, Se 3.56, Se 3.58, As 3.60, Se 3.60, As 3.75, Se 3.83, Se 3.86, Se 3.93, Se 3.97, Se 4.15", "guest_moves_Å": 4.7, "film's_largest_move_Å": 2.6, "lesser_sites_passed": 1}], "film's_bonds_changed_at_the_end": "none", "lasting_change_in_the_film_eV": -0.06}}, "cell 2": {"search": "81 pulls and 4 bands met 46 sites and 6 converged saddles, in 7,306 force calls, of which the last 4,028 gained little or nothing.", "barrier_eV": {"r²SCAN": 1.69, "r²SCAN+rVV10": 1.68, "PBEsol": 1.09, "HSE06": 1.79, "DD-PBE0": 1.55}, "r²SCAN": {"lowest_site": {"film's_bonds_changed": {"broken": {"As–Se": 3}, "made": {"As–Se": 3}}, "neighbours_Å": "Se 3.56, Se 3.58, Se 3.67, Se 3.70, Se 3.73, Se 3.87, Se 3.87, Se 3.97, Se 4.00", "guest's_Bader_charge_e": 0.82, "cell's_moment_μB": 0, "film's_strain_energy_eV": 0.68, "atoms_within_3.6_Å_of_the_guest_xyz": "Se -0.72 -1.80 -2.98; Se -0.11 2.68 2.37"}, "highest_top": {"distance_from_the_lowest_site_Å": 8.4, "film's_bonds_changed_since_then": {"broken": {"As–Se": 1}, "made": {"As–Se": 1}}, "neighbours_Å": "Se 3.23, As 3.30, Se 3.53, Se 3.62, As 3.82, Se 3.86, As 4.00, Se 4.02, Se 4.04", "guest's_Bader_charge_e": 0.81, "cell's_moment_μB": 0, "film's_strain_energy_eV": 1.76, "atoms_within_3.6_Å_of_the_guest_xyz": "Se 0.91 -3.07 -0.38; As -1.13 3.02 -0.73; Se 1.66 1.12 2.91"}, "hops": [{"top_eV": 0.59, "neighbours_at_the_top_Å": "Se 3.51, Se 3.52, Se 3.59, Se 3.59, Se 3.68, Se 3.73, Se 3.84, Se 4.09", "next_site_eV": 0.04, "neighbours_there_Å": "Se 3.58, Se 3.61, Se 3.66, Se 3.70, Se 3.79, Se 3.86, Se 3.97, Se 4.01, Se 4.02, Se 4.18", "guest_moves_Å": 0.2, "film's_largest_move_Å": 3.8}, {"top_eV": 0.75, "neighbours_at_the_top_Å": "Se 3.33, Se 3.42, Se 3.46, Se 3.59, Se 3.61, As 4.20, Se 4.23", "next_site_eV": 0.15, "neighbours_there_Å": "Se 3.62, Se 3.65, Se 3.65, Se 3.76, Se 3.80, As 3.80, Se 3.96, Se 4.03, Se 4.06, As 4.14", "guest_moves_Å": 5.1, "film's_largest_move_Å": 1.3}, {"top_eV": 0.92, "top_is": "the highest point of a pull or a band, as no saddle converged", "neighbours_at_the_top_Å": "Se 3.27, Se 3.35, As 3.36, Se 3.43, Se 3.46, Se 3.59, Se 3.69", "next_site_eV": 0.16, "neighbours_there_Å": "Se 3.58, Se 3.59, Se 3.60, Se 3.69, Se 3.69, Se 3.75, Se 3.88, As 3.96", "guest_moves_Å": 0.9, "film's_largest_move_Å": 0.9}, {"top_eV": 1.69, "neighbours_at_the_top_Å": "Se 3.23, As 3.30, Se 3.53, Se 3.62, As 3.82, Se 3.86, As 4.00, Se 4.02, Se 4.04", "next_site_eV": 0.88, "neighbours_there_Å": "Se 3.34, Se 3.53, Se 3.58, Se 3.62, As 3.63, As 3.89, Se 3.92, Se 4.05, As 4.13, As 4.13", "guest_moves_Å": 9.9, "film's_largest_move_Å": 1.6, "lesser_sites_passed": 2}, {"top_eV": 1.48, "top_is": "the highest point of a pull or a band, as no saddle converged", "neighbours_at_the_top_Å": "Se 3.45, As 3.48, Se 3.50, Se 3.52, Se 3.59, Se 4.03, Se 4.09", "next_site_eV": 0.99, "neighbours_there_Å": "Se 3.48, Se 3.52, As 3.67, Se 3.70, Se 3.70, Se 3.71, Se 3.96, Se 4.23", "guest_moves_Å": 1.6, "film's_largest_move_Å": 1.7}], "film's_bonds_changed_at_the_end": {"broken": {"As–Se": 2}, "made": {"As–Se": 2}}, "lasting_change_in_the_film_eV": -0.24}}}, "run_times": ["further relaxations at one charge, in r²SCAN at the searches' cutoff, in our DFT code, 2 runs (106 atoms): 87 to 88 s each on one H100.", "a stretch of the search for hops, in r²SCAN at the searches' cutoff, in our DFT code, 2 runs (106 atoms): 707 to 778 s each on one H100.", "single points in r²SCAN, with the search for lower states, in our DFT code, 7 runs (105 to 106 atoms): 444 to 1,405 s each on 8 vCPUs (AMD EPYC 9755).", "single points in r²SCAN, then r²SCAN+rVV10, then PBEsol, with the search for lower states, in our DFT code, 4 runs (106 atoms): 331 to 564 s each on 8 vCPUs (AMD EPYC 9755).", "single points in HSE06, then DD-PBE0, with the search for lower states, in our DFT code, 4 runs (106 atoms): 22 to 55 s each on one H100.", "relaxations of the film with the guest taken out, in r²SCAN at the searches' cutoff, in our DFT code, 2 runs (105 atoms): 413 to 660 s each on 4 vCPUs (AMD EPYC 9755)."]}